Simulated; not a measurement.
{"formula": "ZnSnSb2", "space_group": "I-42d", "property": "relaxed structure and formation energy", "method": {"name": "r²SCAN+rVV10", "program": "dft", "known_error": "On compounds with a large volume per atom in our tests, it missed measured formation enthalpies by 0.06 eV per atom and volumes by 1.7% on average."}, "notes": ["A learned potential took the relaxation's first steps, and DFT finished it. No distortion of lower symmetry was looked for, except any that an order of spins or orbitals brings, so the crystal may be unstable against one.", "The values with spin–orbit coupling rest on a further run, with no atom moved. All the others leave it out.", "The hull is built from a list of measured and predicted phases of these elements, in the same method. Most of those were relaxed by a learned potential and then loosely by DFT, which in a few left the potential's cell as it was.", "The formation energy is relative to hcp Zn, grey Sn and rhombohedral Sb.", "With spin–orbit coupling a gap in r²SCAN+rVV10 is usually too narrow, so it needn't be nearer the real one than the gap without."], "caution": "Some of these results are doubtful; see the notes after them.", "values": {"formation_energy_eV_per_atom": -0.083, "energy_above_hull_meV_per_atom": 0, "cohesive_energy_eV_per_atom": 2.77, "band_gap_eV": 0.25, "gap_is_direct": true, "least_direct_gap_eV": 0.25, "density_g_per_cm3": 5.72, "volume_Å3_per_atom": 31.06, "magnetic_order": "none", "formation_energy_with_spin_orbit_eV_per_atom": -0.082, "band_gap_with_spin_orbit_eV": 0.0, "dimensions_of_bonding": 3, "is_polar": false, "nearest_neighbours_Å": {"Zn–Sb": 2.63, "Sn–Sb": 2.82}, "neighbours": {"Zn": "4 Sb at 2.63 Å [tetrahedron]", "Sn": "4 Sb at 2.82 Å [tetrahedron]", "Sb": "2 Zn at 2.63 Å and 2 Sn at 2.82 Å"}, "lowest_mixture_of_other_formulas": [{"formula": "ZnSb2", "space_group": "P2_1/c", "share_of_atoms": 0.75, "formation_energy_eV_per_atom": -0.056, "structure_is_by_analogy": true}, {"formula": "Sn", "share_of_atoms": 0.25}], "energy_above_that_mixture_meV_per_atom": -41}, "measured": ["The measured bulk modulus is 52.6 GPa, corrected for porosity, at room temperature, from the speeds of sound, on a sintered polycrystal of 85% density (Nomura et al., ACS Applied Materials & Interfaces, 2018).", "The measured longitudinal speed of sound is 4.03 km/s, corrected for porosity, at room temperature, by ultrasonic pulse echo, on a sintered polycrystal of 85% density (Nomura et al., ACS Applied Materials & Interfaces, 2018).", "The measured transverse speed of sound is 2.3 km/s, corrected for porosity, at room temperature, by ultrasonic pulse echo, on a sintered polycrystal of 85% density (Nomura et al., ACS Applied Materials & Interfaces, 2018).", "The measured Debye temperature is 243 K, corrected for porosity, from the speeds of sound, on a sintered polycrystal of 85% density (Nomura et al., ACS Applied Materials & Interfaces, 2018).", "Measured: band gap 0.4 eV (chalcopyrite).", "Measured: band gap 0.4 eV.", "Measured: band gap 0.4 eV (chalcopyrite, 298 K).", "Measured: density 5.752 g/cm³ (chalcopyrite, X-ray)."], "structure": {"cell": {"a": 6.28, "c": 12.601}, "sites": [["Zn", "4a", 0, 0, 0], ["Sn", "4b", 0, 0, 0.5], ["Sb", "8d", 0.2233, 0.25, 0.125]], "relaxed_in": "r²SCAN+rVV10", "before_relaxation": {"source": "a calculated one from the Materials Project", "space_group": "I-42d", "cell": {"a": 6.312, "c": 12.686}, "sites": [["Zn", "4a", 0, 0, 0], ["Sn", "4b", 0, 0, 0.5], ["Sb", "8d", 0.2242, 0.25, 0.125]]}}, "notes_on_the_results": {"notes": ["With a gap as narrow as this crystal's, r²SCAN+rVV10 can put the wrong valley lowest, as it does in Ge.", "Another structure of this formula, one from the Materials Project in space group P-4m2, lies 4 meV per atom above the crystal, which counts as a tie, and has nearly the same volume.", "The relaxed crystal is itself among the listed phases, one from the Materials Project, and the Materials Project or the COD lists a sample in its space group.", "No moments survive from a start with parallel spins.", "The band gap is direct, at Γ.", "With spin–orbit coupling any gap is at most 0.05 eV.", "In r²SCAN+rVV10, a gap as narrow as this crystal's is often half the real one, or less."]}, "run_times": {"relaxation_and_ground_state": ["r²SCAN+rVV10 single point, 6 runs (8 atoms): from 9 s (75 k-points, light settings) to 40 s (36 k-points, spin-polarised) on 4 vCPUs (AMD EPYC), summing to 2.2 min.", "r²SCAN+rVV10 relaxation (8 atoms, 75 k-points, 4 steps): 71 s on 4 vCPUs (AMD EPYC).", "r²SCAN+rVV10 single point with band energies, 4 runs (8 atoms, 5×5×5 k-mesh): from 18 s (bands at 10 k-points) to 40 s (bands at 61 k-points) on 4 vCPUs (AMD EPYC), summing to 2.0 min.", "r²SCAN+rVV10+SOC single point with band energies (8 atoms, 75 k-points, bands at 8 k-points): 24 s on 16 vCPUs (AMD EPYC).", "Together these used 28 vCPU-minutes."]}}